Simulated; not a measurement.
{"formula": "Ru2Rh3Pt4", "space_group": "C2/m", "property": "Mössbauer parameters", "of": {"nucleus": "99Ru"}, "method": {"name": "r²SCAN", "program": "dft", "known_error": "In our tests its isomer shifts missed 11 measured ones by 0.06 mm/s on average, of a range of 1.9."}, "notes": ["The parameters are for atoms at rest. Velocities are for the γ ray of 89.4 keV. The coupling is eQVzz, for the excited level's tabulated quadrupole moment Q of +231 mb (Stone, IAEA, INDC(NDS)-0833, 2021).", "The isomer shift is against Ru metal, from the density at the nucleus by a straight line that is fitted to the measured shifts of 11 sites. Four of those are complex ions, which we calculated in salts of our own choice. We haven't compared this nucleus's calculated couplings with measured ones.", "Spin–orbit coupling is left out, which can move the gradients at and beside Pt. In our tests it moved some heavy elements' by next to nothing, and Bi's in Bi₂Se₃ by over half."], "structure": {"cell": {"a": 11.551, "b": 3.838, "c": 6.143, "beta": 108.28}, "sites": [["Ru", "4i", 0.3281, 0, 0.0036], ["Rh", "2a", 0, 0, 0], ["Rh", "4i", 0.1136, 0, 0.6792], ["Pt", "4i", 0.2212, 0, 0.325], ["Pt", "4i", 0.448, 0, 0.6759]], "relaxed_in": "r²SCAN", "starting_structure": "a calculated one from the Alexandria database"}, "values": {"sites": {"Ru": {"isomer_shift_mm_per_s": -0.15, "quadrupole_coupling_mm_per_s": -0.06, "Vzz_1e21_V_per_m2": -0.73, "asymmetry": 0.8, "Vzz_axis": "along c"}}}, "ground_state": {"method": "r²SCAN", "program": "dft", "energy_above_hull_meV_per_atom": 11, "magnetic_order": "none"}, "notes_on_the_results": {"notes": ["By Löwdin's projections, Ru's d orbitals hold 7.15 electrons, and dxy + dx²−y² − (dxz + dyz)/2 − dz² is −0.01, with z along the axis of Vzz. These counts move charge from anions to cations, so they compare only between sites with like neighbours, and to about 0.03 electron. A positive imbalance makes Vzz more positive, but uneven p orbitals, which aren't counted, often outweigh it."]}, "run_times": {"this_property": ["r²SCAN single point with electric field gradients, 2 runs (9 atoms): 23 s (1,617 k-points) and 53 s (3,402 k-points) on 16 vCPUs (AMD EPYC).", "r²SCAN single point (9 atoms, 784 k-points): 19 s on 16 vCPUs (AMD EPYC).", "Together these used 25 vCPU-minutes."]}}